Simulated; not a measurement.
{"formula": "Ba5Ta4O15", "space_group": "P-3m1", "property": "barrier to an ion's migration", "of": {"ion": "O", "charge": -2, "mechanism": "vacancy", "path": "the easiest that leads in all three directions"}, "method": {"name": "r²SCAN in a supercell, on paths from nudged elastic bands in the learned potential PET-OMat", "program": "The DFT code, with UPET 0.3.1 and ASE 3.30 for the paths", "known_error": "For doubly charged ions in crystals without moments we have compared only four barriers with measurements, which plain r²SCAN missed by 0.1 to 0.3 eV, three of them too low."}, "notes": ["The barrier is the least energy, above the lowest form of one isolated vacancy, at which the hops that were found join into one network in three directions. The energy to make the vacancy, its binding to other defects, and zero-point motion are left out.", "The potential's own values come from structures that the learned potential PET-OMat relaxed and DFT didn't. The potential was trained on PBE, and has no notion of charge.", "Within one search, any second potential only recalculates the energies, with no atom moved, and its figures aren't given here.", "An element's sites are numbered in the order in which the structure lists them.", "The search follows a limited number of forms and hops, and can miss a lower path.", "Fixed settings of the search for hops, unless a run says otherwise: BFGS relaxes the defect's forms to 0.015 eV/Å or for 150 steps, whichever comes first. A band starts with 5 to 9 images between its ends, and has springs of 1 eV/Å² and the improved tangent. FIRE moves it to 0.3 eV/Å or for 25 steps, and then, with its top image climbing and looser limits for the others, to 0.04 eV/Å or for 80 steps. A band that passes a resting place is split there. A top image that hasn't settled is then moved on its own, by BFGS. A hop is given up if its ends relax to other places, if over 0.12 eV/Å is left on its top image, or if an atom jumps over 2.2 Å between images. In a larger cell BFGS relaxes each form and saddle to 0.01 eV/Å or for 110 steps, with a saddle kept from moving along its band. Any band still running 120 minutes into the search is stopped, and so is any relaxation at 180 minutes.", "Fixed settings of DFT's correction of a hop: it takes up to 10 quasi-Newton steps, which start from the potential's force constants and move no atom over 0.2 Å. They end once the next is predicted to change the energy by under 0.02 eV, or 0.06 after the last that is allowed, and that change is added. A saddle whose first forces reach 0.15 eV/Å (rms) is also tested by a step off it, if any step is left.", "The values leave out spin–orbit coupling.", "The remaining notes are on the crystal's structure and ground state.", "In a wide-gap oxide of Ti, V, Nb, Ta, Mo or W, the gap in r²SCAN is typically 0 to 15% below the measured edge of absorption, by our tests.", "With spin–orbit coupling a gap in r²SCAN is usually too narrow, so it needn't be nearer the real one than the gap without."], "caution": "Some of these results are doubtful; see the notes after them.", "structure": {"cell": {"a": 5.8, "c": 11.85}, "sites": [["Ba", "1a", 0, 0, 0], ["Ba", "2d", "1/3", "2/3", 0.2114], ["Ba", "2d", "1/3", "2/3", 0.5681], ["Ta", "2c", 0, 0, 0.3137], ["Ta", "2d", "1/3", "2/3", 0.8962], ["O", "3e", 0.5, 0, 0], ["O", "6i", 0.1633, 0.8367, 0.3859], ["O", "6i", 0.1689, 0.8311, 0.8093]], "relaxed_in": "r²SCAN", "starting_structure": "a measured one from the Crystallography Open Database"}, "values": {"barrier_in_all_three_directions_eV": 2.16, "hops_calculated_in_DFT": [{"between": "O1 and O3", "length_Å": 2.81, "saddle_above_the_lowest_form_eV": 1.72}, {"between": "O2 and O2", "length_Å": 3.16, "saddle_above_the_lowest_form_eV": 2.16}], "neighbours_of_the_moving_ion": {"at_the_limiting_saddle": "2 Ta at 2.09 Å and 2 Ba at 2.87 Å", "nearest_other_atom_there": "O at 2.68 Å", "nearest_Ta_there_had_they_not_moved": "2.45 Å", "nearest_Ta_when_it_is_on_its_lattice_site": "1 at 1.85 Å"}, "by_the_learned_potential_alone": {"barrier_in_all_three_directions_without_size_correction_eV": 1.95, "energies_along_the_limiting_hop_without_size_correction_eV": [0.0, 0.17, 0.56, 1.21, 1.95, 0.59, 0.01], "limiting_hop_bows_by_Å": 0.4}}, "ground_state": {"method": "r²SCAN", "program": "dft", "energy_above_hull_meV_per_atom": 0, "magnetic_order": "none"}, "notes_on_the_results": {"notes": ["The supercell has 72 atoms and repeats every 10.0 Å, with the crystal's lattice held. The vacancy is made by removing O²⁻, against a uniform background charge, so no polaron goes with it. PET-MAD was tried first, but didn't reach the saddle of a hop that might decide the barrier.", "As the potential relaxes it in this supercell, without DFT, the vacancy is lowest at O2. It is 0.64 eV higher at O1 and 0.69 eV higher at O3.", "The path also needs 1 other kind of hop, with a lower saddle, which this calculation left to the potential.", "The barrier isn't corrected for the strain between the defect and its periodic copies, which is often worth 0.1 eV. The potential's correction, from a cell of 216 atoms (15.5 Å), wasn't applied, since its energies, on structures that it relaxed and DFT didn't, shift there against each other by up to 0.42 eV, which is more than strain would explain, so the cell's size may matter more than usual.", "On the potential's vacancy and saddle, r²SCAN found forces of 0.35 eV/Å (rms). Relaxing them in r²SCAN moved atoms by up to 0.11 Å. That took 1 step for the vacancy and 3 steps for the saddle.", "The easiest path, which crosses the crystal in the ab plane, takes 1.43 eV, by a calculation that rests partly on structures which only the potential PET-MAD relaxed."]}, "run_times": {"this_property": ["The learned potential PET-MAD, relaxations and nudged elastic bands for a vacancy's hops (71 atoms, at least 8 paths, minima and saddles relaxed again with 215 atoms): 18 min on 16 vCPUs (Intel Xeon).", "The learned potential PET-OMat, relaxations and nudged elastic bands for a vacancy's hops (71 atoms, at least 8 paths, minima and saddles relaxed again with 215 atoms): 12 min on 16 vCPUs (Intel Xeon).", "The learned potential PET-OMat, finite-difference Hessian to precondition DFT's steps, 3 runs (71 atoms): 44 to 45 s each on 4 vCPUs (AMD EPYC), summing to 2.2 min.", "r²SCAN single point, 9 runs (71 atoms, 1 k-point, charged cell): 17 to 23 s each on 4 vCPUs (AMD EPYC), summing to 3.0 min.", "Together these used 8.3 vCPU-hours."]}}